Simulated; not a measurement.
{"formula": "Ca2Ni4RhSb3", "space_group": "P-4m2", "property": "orbital make-up of the electronic states", "method": {"name": "r²SCAN, with Löwdin's projections of the states", "program": "our DFT code", "known_error": "In our tests on 61 crystals, our DFT code and VASP agreed within 0.05 eV on a centre and 1 point on a share nine times in ten, but another choice of orbitals often changes a share by 10 to 60% of itself, and typically moves a centre by 0.1 eV, or by 0.3 for an early metal's d and 0.7 for a metal's p."}, "notes": ["Our DFT code projects the states on free atoms' orbitals, made orthogonal by Löwdin's method, and our own script averages over energy, so counts and shares are approximate.", "A shell's centre is the mean energy of the middle 80% of its filled states, over all its element's atoms, and its marks are the means around their 10% and 90% points. Its count includes its share of the bonds, so a formally empty shell has one too.", "Energies are from the Fermi level, and states are counted down to −12 eV, or −17 for Sb 5s and Sb 5p. A shell may have gaps between its marks, so its centre is a mean and needn't be a level. Weight in a distant band can pull a mark far out, and the centre too.", "Densities of states are of both spins, and are converged to about 5%, except beside narrow peaks and in dips. Those at the Fermi level are averaged over about 0.1 eV, so beside a steep edge they take in its tail.", "The rest of the states lies in shells that aren't named, such as most elements' outer s, or in no orbital, as between the atoms. Most metals' empty p shells aren't projected on, so their neighbours' counts and shares take in part of that weight.", "The empty d shell of Ca is projected on for the shares, and not for the counts.", "The d shell of Ca is wide enough to take in part of the neighbours' states, so its weight at the Fermi level can be too high.", "These states are calculated without spin–orbit coupling, which would split Sb 5p.", "The remaining notes are on the crystal's structure and ground state.", "The magnetic orders were compared without spin–orbit coupling, which is strong on Rh, and can change which is lowest."], "caution": "The crystal's structure or ground state is in some doubt; see the notes after the results.", "structure": {"cell": {"a": 4.211, "c": 10.403}, "sites": [["Ca", "2g", 0, 0.5, 0.2531], ["Ni", "1a", 0, 0, 0], ["Ni", "1b", 0.5, 0.5, 0], ["Ni", "2g", 0, 0.5, 0.6296], ["Rh", "1c", 0.5, 0.5, 0.5], ["Sb", "1d", 0, 0, 0.5], ["Sb", "2g", 0, 0.5, 0.8678]], "relaxed_in": "r²SCAN", "starting_structure": "a calculated one from the Alexandria database"}, "values": {"filled_shells": {"Ni 3d": {"electrons_per_atom": 9.0, "centre_eV": -1.91, "lower_mark_eV": -3.4, "upper_mark_eV": -0.7}, "Rh 4d": {"electrons_per_atom": 8.5, "centre_eV": -2.29, "lower_mark_eV": -4.2, "upper_mark_eV": -0.4}, "Sb 5s": {"electrons_per_atom": 1.7, "centre_eV": -10.25, "lower_mark_eV": -11.1, "upper_mark_eV": -6.2}, "Sb 5p": {"electrons_per_atom": 4.0, "centre_eV": -3.8, "lower_mark_eV": -5.5, "upper_mark_eV": -1.0}}, "states_at_the_fermi_level_per_eV_per_atom": 0.79, "mean_states_per_eV_per_atom_in_ranges_from_the_fermi_level": {"−1.5 to 0 eV": 1.13, "−0.3 to 0 eV": 0.92, "0 to 0.3 eV": 0.7, "0 to 1.5 eV": 0.45}, "shares_at_the_fermi_level_percent": {"Ni 3d": 48, "Rh 4d": 20, "Sb 5p": 17, "Ca 3d": 8, "Sb 5s": 2, "the rest": 6}, "states_at_the_fermi_level_per_eV_per_atom_of_its_element": {"Ca 3d": 0.3, "Ni 3d": 0.94, "Rh 4d": 1.55, "Sb 5s": 0.041, "Sb 5p": 0.45}}, "ground_state": {"method": "r²SCAN", "program": "our DFT code", "energy_above_hull_meV_per_atom": 77, "magnetic_order": "antiferromagnetic", "kind_of_order_is_decided_in_this_method": false}, "notes_on_the_results": {"notes": ["Within 1.5 eV of the Fermi level the density of states, per eV and atom and averaged over about 0.1 eV, is highest (2.23) at the lower end of that range. Within 1.5 eV of the Fermi level it is lowest (0.29) at the upper end of that range.", "The remaining notes are on the crystal's structure and ground state.", "The magnetic order is undecided, since the lowest states are too close to rank with confidence. DFT often gives a metal weak moments that the real one lacks, so this one's may not be real."]}, "run_times": {"this_property": ["Our DFT code, r²SCAN single point with density of states, 2 runs (20 atoms, 243 k-points, 1,024-point k-mesh for the density of states, spin-polarised): 2.7 to 4.5 min each on 16 vCPUs.", "Of these, the runs added for the analysis of the shells (methods run: r²SCAN) used 43 vCPU-minutes.", "Of these, the runs added for the analysis of the Fermi level (methods run: r²SCAN) used 73 vCPU-minutes.", "A calculation may also rest on runs that weren't added for it."]}}